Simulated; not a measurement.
{"formula": "Ta3Ni5Sb5", "space_group": "C2", "property": "band gap", "method": {"name": "HSE06, without phonons or spin–orbit coupling, but for the values that name the coupling", "program": "dft", "known_error": "In our tests on eight compounds of Cr, Fe, Co or Ni without moments, HSE06's gap was always wider than the measured one, by 0.5 to 2.3 eV, about as much as it lay above plain r²SCAN's."}, "notes": ["HSE06's band edges were sought on its k-mesh, at points where the ground state's bands lie at or near their edges, and where its own levels pointed to a narrower gap. So a place that symmetry doesn't fix is usually taken from those bands, and is only rough.", "The change that spin–orbit coupling makes to the gap is from HSE06 made self-consistent with it.", "Coordinates of k are in the reciprocal axes of the conventional cell."], "values": {"band_gap_eV": 0.76, "gap_type": "indirect", "valence_top_at": "zone-boundary point k = (0.5, 0.5, 0)", "conduction_bottom_at": "near k = (0.5, 0, −0.6)", "least_direct_gap_eV": 1.08, "least_direct_gap_at": "near k = (0.5, 0, −0.6)", "band_gap_with_spin_orbit_eV": 0.76, "least_direct_gap_with_spin_orbit_eV": 1.04}, "structure": {"cell": {"a": 13.029, "b": 5.945, "c": 9.246, "beta": 134.89}, "sites": [["Ta", "2a", 0, 0, 0], ["Ta", "4c", 0.1973, 0.993, 0.7983], ["Ni", "2b", 0, 0.2108, 0.5], ["Ni", "4c", 0.1092, 0.7587, 0.9156], ["Ni", "4c", 0.1968, 0.243, 0.2796], ["Sb", "2a", 0, 0.5012, 0], ["Sb", "4c", 0.1145, 0.9893, 0.407], ["Sb", "4c", 0.1781, 0.4927, 0.7752]], "relaxed_in": "r²SCAN", "starting_structure": "a calculated one from the Open Quantum Materials Database"}, "ground_state": {"method": "r²SCAN", "program": "dft", "energy_above_hull_meV_per_atom": 0, "band_gap_eV": 0.57, "band_gap_with_spin_orbit_eV": 0.57, "magnetic_order": "none"}, "run_times": {"this_property": ["HSE06 single point with band energies, 2 runs (13 atoms): 16 s (18 k-points, bands at 2 k-points) and 93 s (75 k-points, bands at 8 k-points) on 16 vCPUs (AMD EPYC).", "HSE06+SOC single point with band energies (13 atoms, 18 k-points, bands at 2 k-points): 3.2 min on 32 vCPUs (Intel Xeon).", "Together these used 2.2 vCPU-hours."]}}